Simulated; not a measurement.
{"formula": "BaWTeO5F2", "space_group": "P2_1/c", "property": "band gap", "method": {"name": "HSE06, without phonons or spin–orbit coupling, but for the values that name the coupling", "program": "dft"}, "notes": ["The change that spin–orbit coupling makes to the gap is from HSE06 made self-consistent with it.", "Coordinates of k are in the reciprocal axes of the conventional cell."], "structure": {"cell": {"a": 5.488, "b": 9.968, "c": 12.33, "beta": 115.14}, "sites": [["Ba", "4e", 0.0793, 0.044, 0.3378], ["W", "4e", 0.3875, 0.2349, 0.641], ["Te", "4e", 0.4287, 0.6114, 0.5714], ["O", "4e", 0.2657, 0.736, 0.7684], ["O", "4e", 0.2885, 0.0984, 0.15], ["O", "4e", 0.2925, 0.1617, 0.7588], ["O", "4e", 0.2897, 0.5147, 0.408], ["O", "4e", 0.4083, 0.2495, 0.9852], ["F", "4e", 0.0002, 0.6715, 0.9718], ["F", "4e", 0.4163, 0.0309, 0.5999]], "relaxed_in": "r²SCAN", "starting_structure": "a measured one from the Crystallography Open Database"}, "values": {"band_gap_eV": 4.55, "gap_type": "direct", "valence_top_at": "zone-boundary point k = (0.5, 0, 0)", "conduction_bottom_at": "zone-boundary point k = (0.5, 0, 0)", "least_direct_gap_eV": 4.55, "band_gap_with_spin_orbit_eV": 4.51, "least_direct_gap_with_spin_orbit_eV": 4.51}, "ground_state": {"method": "r²SCAN", "program": "dft", "energy_above_hull_meV_per_atom": 0, "band_gap_eV": 3.68, "band_gap_with_spin_orbit_eV": 3.63, "magnetic_order": "none"}, "notes_on_the_results": {"on_the_method": {"known_error": "In our tests on 35 oxides of early transition metals to which it gave over 4 eV, HSE06's gap was always wider than the measured one, mostly an edge of absorption, by 1.0 eV on average."}}, "run_times": {"this_property": ["HSE06 single point with band energies, 2 runs (40 atoms): 31 s (6 k-points, bands at 1 k-point) and 77 s (8 k-points, bands at 4 k-points) on 16 vCPUs (AMD EPYC).", "HSE06+SOC single point with band energies (40 atoms, 6 k-points, bands at 1 k-point): 2.9 min on 32 vCPUs (AMD EPYC).", "Together these used 2.0 vCPU-hours."]}}